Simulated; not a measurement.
{"formula": "Eu2NiH6", "space_group": "I4/mmm", "property": "orbital make-up of the electronic states", "method": {"name": "r²SCAN, with Löwdin's projections of the states", "program": "our DFT code", "known_error": "In our tests on 61 crystals, our DFT code and VASP agreed within 0.05 eV on a centre and 1 point on a share nine times in ten, but another choice of orbitals often changes a share by 10 to 60% of itself, and typically moves a centre by 0.1 eV, or by 0.3 for an early metal's d and 0.7 for a metal's p."}, "notes": ["Our DFT code projects the states on free atoms' orbitals, made orthogonal by Löwdin's method, and our own script averages over energy, so counts and shares are approximate.", "A shell's centre is the mean energy of the middle 80% of its filled states, over all its element's atoms, and its marks are the means around their 10% and 90% points. Its count includes its share of the bonds, so a formally empty shell has one too.", "Energies are from the Fermi level, and states are counted down to −12 eV, or −17 for Eu 5d. A shell may have gaps between its marks, so its centre is a mean and needn't be a level. Weight in a distant band can pull a mark far out, and the centre too.", "Densities of states are of both spins, and are converged to about 5%, except beside narrow peaks and in dips. Those at the Fermi level are averaged over about 0.1 eV, so beside a steep edge they take in its tail.", "The rest of the states lies in shells that aren't named, such as most elements' outer s, or in no orbital, as between the atoms. Most metals' empty p shells aren't projected on, so their neighbours' counts and shares take in part of that weight.", "The d shell of Eu is wide enough to take in part of the neighbours' states, so its weight in the filled states and at the Fermi level can be too high.", "These states are calculated without spin–orbit coupling, which would split Eu 4f.", "The remaining notes are on the crystal's structure and ground state.", "r²SCAN puts Eu's filled 4f levels too high, which narrows the gap of a compound of divalent Eu or closes it, and its volume can be 5% too small.", "r²SCAN can choose the wrong magnetic order in a metal."], "structure": {"cell": {"a": 3.641, "c": 13.509}, "sites": [["Eu", "4e", 0, 0, 0.3587], ["Ni", "2a", 0, 0, 0], ["H", "4c", 0, 0.5, 0], ["H", "4d", 0, 0.5, 0.25], ["H", "4e", 0, 0, 0.116]], "relaxed_in": "r²SCAN", "starting_structure": "a calculated one, made by putting other elements into a structure from the Materials Project or the Crystallography Open Database and relaxing it with the learned potential PET-OMat"}, "values": {"filled_shells": {"Eu 5d": {"electrons_per_atom": 1.6, "centre_eV": -4.22, "lower_mark_eV": -6.5, "upper_mark_eV": -1.3}, "Eu 4f": {"electrons_per_atom": 6.8, "centre_eV": -0.28, "lower_mark_eV": -0.4, "upper_mark_eV": -0.1}, "Ni 3d": {"electrons_per_atom": 8.8, "centre_eV": -2.42, "lower_mark_eV": -4.7, "upper_mark_eV": -1.1}, "H 1s": {"electrons_per_atom": 1.1, "centre_eV": -4.82, "lower_mark_eV": -7.2, "upper_mark_eV": -3.1}}, "states_at_the_fermi_level_per_eV_per_atom": 0.56, "mean_states_per_eV_per_atom_in_ranges_from_the_fermi_level": {"−1.5 to 0 eV": 1.14, "−0.3 to 0 eV": 2.9, "0 to 0.3 eV": 0.23, "0 to 1.5 eV": 0.15}, "shares_at_the_fermi_level_percent": {"Eu 4f": 85, "Eu 5d": 6, "Ni 3d": 5, "H 1s": 3, "the rest": 1}, "states_at_the_fermi_level_per_eV_per_atom_of_its_element": {"Eu 5d": 0.14, "Eu 4f": 2.13, "Ni 3d": 0.27, "H 1s": 0.029}}, "ground_state": {"method": "r²SCAN", "program": "our DFT code", "energy_above_hull_meV_per_atom": 0, "magnetic_order": "ferromagnetic"}, "notes_on_the_results": {"notes": ["Within 1.5 eV of the Fermi level the density of states, per eV and atom and averaged over about 0.1 eV, is highest (3.97) at −0.30 eV. It stays above half of that from −0.47 to −0.08 eV. Within 1.5 eV of the Fermi level it is lowest (0.079) at +1.25 eV."]}, "run_times": {"this_property": ["Our DFT code, r²SCAN single point with density of states, 2 runs (9 atoms, 19×19×19 k-mesh for the density of states, spin-polarised): 57 s (10×10×10 k-mesh) and 77 s (15×15×15 k-mesh) on 16 vCPUs (Intel Xeon)."]}}